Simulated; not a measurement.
{"material": "amorphous SiO₂/largely crystalline HfO₂ with an oxide layer of 75% Be and 25% Sc", "family": "dipole layers between amorphous silica and largely crystalline hafnia", "design": {"dopant": "Sc", "codopant": "Be", "share": 75}, "added_cations_1e14_per_cm2": {"Be": 5.44, "Sc": 1.81}, "method": "Learned potentials made this structure. NEP89 quenched the two films, and PET-MAD relaxed them, and then, with every mass set to 25 u, melted the middle of the stack at 5000 K, held it at 3200 K for 4.5 ps, cooled it to 1400 K in 9 ps and then to 100 K, and relaxed it. r²SCAN at 500 eV (PAW, Γ point, dipole correction) then relaxed it for up to 12 steps, towards 0.12 eV/Å. Atoms tagged 0 stayed where the potentials put them, and those tagged 2 moved as one body. The undoped stacks' and crystalline oxides' values were calculated beforehand in the DFT code, with the same PAW files. A threshold shift is the vacuum step of a blank, which is the same stack with a layer of HfO₂, less this stack's.", "check_against_measurements": "This method missed its check: for six elements, differences between mean shifts were 0.32 V off, where 0.25 was allowed and predicting no change gives 0.44. That supports a large change's direction, and not its size. The other quantities are unchecked. No measured shift was compared for Be. Measured with Sc alone, in other stacks: −0.05 V for a whole film of its oxide, with fixed charge taken out (Adachi et al., ECS Transactions 11(4), 157, 2007).", "limits": "There is no silicon channel, gate metal or fixed charge, and the layer was put at the interface by hand. The potentials have no explicit long-range electrostatics. PET-MAD's energies favour large dipoles more than r²SCAN's do, so it probably exaggerates differences between layers. The slab's free faces can set its gap. The melt's height is fixed by an assumed volume for each oxide, which the added thickness mostly repeats.", "note": "This is one small glass. Its step scatters from glass to glass by 0.6 to 1.2 V, depending on the layer, so only the mean of many is a prediction. A state's shares are as the DFT code divides it among the atoms, and another division would give other shares.", "zero_of_the_shifts": "The blank only adds HfO₂ to HfO₂, which should shift nothing, yet its vacuum step lies 0.26 ± 0.05 V from that of the stack with no layer, for an unknown cause. So the zero of these shifts is unsure by about that much, and those from the blank were mostly more negative than the measured ones.", "threshold_shift_of_all_cells_V": {"mean": 0.051, "standard_error": 0.065, "cells": 128, "mean_from_the_stack_with_no_layer": 0.316}, "r2SCAN": {"vacuum_step_hafnia_less_silica_eV": -2.414, "slab_gap_eV": 3.677, "highest_filled_state_shares": {"O": 0.94, "Si": 0.03, "Hf": 0.0, "Be": 0.02, "Sc": 0.0}, "lowest_empty_state_shares": {"O": 0.39, "Si": 0.0, "Hf": 0.59, "Be": 0.0, "Sc": 0.01}, "threshold_shift_V": 0.822, "largest_force_left_eV_per_angstrom": 0.114, "dopants": {"Be": {"effective_coordination_number": 3.1, "oxygen_bond_angstrom": 1.562, "share_of_its_oxygens_on_Si": 0.47, "share_of_its_oxygens_on_Hf": 0.53}, "Sc": {"effective_coordination_number": 4.65, "oxygen_bond_angstrom": 2.081, "share_of_its_oxygens_on_Si": 0.3, "share_of_its_oxygens_on_Hf": 0.7}}, "Si_O_Si_bridges": 40, "oxygens_on_one_Si": 16, "O_O_bonds": 0}, "structure_from_the_learned_potentials": {"cell_angstrom": [10.5, 10.5, 28.0], "elements": "O O O Si O Si O Si O O O Si Si O Si O Si O O Si O O O Si Si O O O Si Si O Si O Si O Si O Si O Si O O Si O Si O O O O Si O O O O O O O O O O Si O Si O Si O O O O O Si O O O O O Hf O Hf Hf Hf Hf O O O O Hf O O Hf O O Hf O O Hf O O Hf O O O Hf O O O O Hf O Hf Hf O O O Hf O Hf O Hf O Hf O O Hf O O O O O O O O O O Hf Hf O Hf O Hf O O Hf O Be O O O Be Be Be O O Be Sc O Be O Sc O O", "tags": "00010110010111000001011011011100011010101001101101001010110000110101000111112111221121212222221222112111212122122211121211122221211211212212211211111111111111111", "positions_angstrom": [[5.747, 2.725, 7.674], [1.735, 3.892, 5.705], [0.318, 4.396, 7.851], [6.539, 2.792, 9.075], [6.294, 5.914, 7.534], [4.852, 3.672, 11.563], [1.307, 4.204, 10.267], [0.259, 4.372, 6.224], [9.318, 0.576, 5.443], [4.686, 4.962, 17.869], [5.131, 6.697, 5.438], [0.235, 10.243, 11.208], [0.406, 5.166, 9.302], [2.16, 5.447, 12.638], [8.843, 1.992, 6.103], [10.344, 5.91, 5.821], [7.461, 5.685, 8.636], [9.013, 8.357, 6.083], [1.593, 8.544, 7.807], [6.615, 10.456, 10.402], [6.5, 4.325, 5.483], [5.735, 9.317, 9.629], [1.494, 0.61, 11.865], [5.953, 2.95, 6.084], [1.65, 8.093, 9.362], [7.55, 9.019, 13.525], [3.918, 0.04, 8.67], [9.527, 5.416, 10.032], [7.422, 8.3, 12.079], [4.306, 8.99, 8.985], [9.634, 3.344, 5.614], [9.035, 6.769, 6.285], [1.346, 0.962, 8.476], [1.902, 4.122, 11.739], [5.534, 2.976, 12.861], [6.416, 5.857, 5.904], [0.701, 8.956, 10.33], [2.049, 9.017, 6.325], [7.044, 1.268, 9.484], [10.226, 0.905, 8.506], [6.955, 6.3, 10.03], [4.352, 7.884, 7.777], [3.193, 3.701, 6.433], [1.28, 6.537, 9.282], [7.184, 6.453, 15.571], [0.735, 9.336, 5.467], [3.165, 8.341, 9.945], [2.966, 7.206, 14.151], [9.304, 1.963, 7.672], [6.301, 1.522, 12.997], [8.743, 6.346, 7.858], [9.842, 10.011, 7.78], [2.756, 1.598, 14.06], [4.4, 3.028, 5.52], [7.769, 9.464, 10.95], [3.531, 5.275, 6.914], [5.438, 3.174, 10.185], [3.29, 3.312, 11.645], [7.236, 1.981, 5.768], [2.794, 10.474, 6.432], [9.833, 9.723, 6.18], [7.792, 6.409, 5.33], [1.399, 1.534, 13.196], [0.967, 3.082, 12.617], [3.943, 6.858, 6.54], [9.956, 0.755, 10.13], [7.516, 4.09, 8.953], [10.01, 9.736, 12.54], [2.828, 7.73, 5.727], [3.059, 2.506, 7.555], [2.815, 0.906, 7.785], [5.887, 0.603, 11.725], [0.622, 3.234, 17.051], [4.1, 2.511, 16.698], [9.228, 3.845, 15.145], [0.698, 8.759, 17.244], [0.493, 5.621, 22.24], [5.972, 7.61, 12.026], [9.423, 3.006, 13.451], [0.451, 7.117, 18.481], [2.244, 8.285, 21.135], [7.492, 5.621, 22.24], [5.924, 5.658, 14.851], [2.92, 9.636, 15.382], [7.494, 6.874, 20.656], [6.743, 7.775, 16.361], [9.242, 8.284, 21.138], [5.747, 2.427, 19.037], [7.491, 4.15, 20.852], [5.74, 3.034, 21.142], [0.492, 9.4, 20.852], [9.241, 4.473, 22.667], [7.494, 0.369, 22.246], [7.49, 1.623, 20.664], [0.199, 7.079, 13.757], [0.493, 0.368, 22.246], [5.747, 9.722, 22.667], [2.243, 4.471, 22.67], [0.529, 1.872, 18.52], [2.432, 2.976, 18.94], [7.495, 9.402, 20.849], [5.63, 7.925, 18.992], [3.97, 6.711, 18.506], [9.101, 9.352, 15.944], [5.738, 1.666, 22.618], [7.246, 2.819, 16.912], [2.241, 6.914, 22.608], [9.083, 4.1, 17.035], [5.742, 6.916, 22.61], [3.991, 5.621, 22.238], [5.576, 4.156, 16.35], [3.989, 4.148, 20.85], [9.24, 9.72, 22.67], [9.244, 1.664, 22.618], [4.03, 0.864, 15.347], [9.183, 8.155, 18.963], [7.337, 8.453, 18.092], [2.24, 1.661, 22.621], [9.372, 8.712, 14.129], [5.74, 4.476, 22.664], [3.958, 1.611, 18.568], [9.899, 5.793, 17.576], [3.686, 7.698, 16.768], [2.24, 3.031, 21.145], [0.492, 6.873, 20.655], [3.993, 6.874, 20.654], [2.245, 9.719, 22.665], [9.253, 4.856, 12.601], [9.245, 6.914, 22.612], [9.194, 2.942, 18.933], [9.662, 0.584, 17.899], [0.492, 1.621, 20.663], [2.11, 5.795, 18.1], [0.076, 1.423, 14.097], [9.24, 3.033, 21.144], [2.616, 9.368, 17.431], [3.99, 1.622, 20.663], [5.745, 8.285, 21.136], [7.359, 5.309, 16.767], [3.995, 0.368, 22.245], [3.997, 9.401, 20.851], [6.975, 10.324, 18.064], [7.566, 1.606, 18.472], [0.492, 4.148, 20.853], [1.623, 6.693, 13.474], [8.643, 7.17, 12.094], [2.406, 8.12, 19.055], [7.859, 1.896, 13.051], [9.361, 6.206, 13.431], [5.926, 6.392, 11.143], [9.961, 9.778, 17.067], [2.056, 0.526, 18.434], [5.001, 5.269, 11.806], [3.3, 8.12, 15.283], [4.121, 5.665, 13.752], [5.699, 0.916, 14.387], [8.937, 5.797, 11.346], [8.475, 6.686, 14.676], [2.486, 4.144, 17.077], [4.313, 0.07, 17.33], [3.697, 4.556, 15.372]]}, "structure_after_r2SCAN": {"cell_angstrom": [10.5, 10.5, 28.0], "elements": "O O O Si O Si O Si O O O Si Si O Si O Si O O Si O O O Si Si O O O Si Si O Si O Si O Si O Si O Si O O Si O Si O O O O Si O O O O O O O O O O Si O Si O Si O O O O O Si O O O O O Hf O Hf Hf Hf Hf O O O O Hf O O Hf O O Hf O O Hf O O Hf O O O Hf O O O O Hf O Hf Hf O O O Hf O Hf O Hf O Hf O O Hf O O O O O O O O O O Hf Hf O Hf O Hf O O Hf O Be O O O Be Be Be O O Be Sc O Be O Sc O O", "tags": "00010110010111000001011011011100011010101001101101001010110000110101000111112111221121212222221222112111212122122211121211122221211211212212211211111111111111111", "positions_angstrom": [[5.747, 2.725, 7.674], [1.735, 3.892, 5.705], [0.318, 4.396, 7.851], [6.547, 2.794, 9.06], [6.294, 5.914, 7.534], [4.89, 3.702, 11.551], [1.396, 4.243, 10.188], [0.259, 4.372, 6.224], [9.318, 0.576, 5.443], [4.7, 5.258, 17.657], [5.131, 6.697, 5.438], [0.269, 10.312, 11.21], [0.425, 5.183, 9.276], [2.171, 5.596, 12.513], [8.843, 1.992, 6.103], [10.344, 5.91, 5.821], [7.461, 5.685, 8.636], [9.013, 8.357, 6.083], [1.593, 8.544, 7.807], [6.631, 10.472, 10.332], [6.5, 4.325, 5.483], [5.752, 9.311, 9.596], [1.512, 0.719, 11.839], [5.953, 2.95, 6.084], [1.654, 8.125, 9.368], [7.62, 9.133, 13.464], [3.918, 0.04, 8.67], [9.546, 5.374, 10.01], [7.473, 8.378, 12.03], [4.309, 8.992, 8.972], [9.634, 3.344, 5.614], [9.035, 6.769, 6.285], [1.346, 0.962, 8.476], [1.942, 4.228, 11.676], [5.574, 2.992, 12.839], [6.416, 5.857, 5.904], [0.746, 9.021, 10.349], [2.049, 9.017, 6.325], [7.073, 1.272, 9.425], [10.226, 0.905, 8.506], [7.051, 6.292, 10.069], [4.352, 7.884, 7.777], [3.193, 3.701, 6.433], [1.242, 6.585, 9.296], [7.15, 6.653, 15.38], [0.735, 9.336, 5.467], [3.179, 8.338, 9.946], [2.978, 7.465, 13.909], [9.304, 1.963, 7.672], [6.382, 1.552, 12.895], [8.743, 6.346, 7.858], [9.842, 10.011, 7.78], [2.809, 1.842, 13.944], [4.4, 3.028, 5.52], [7.807, 9.508, 10.884], [3.531, 5.275, 6.914], [5.454, 3.151, 10.185], [3.322, 3.405, 11.656], [7.236, 1.981, 5.768], [2.794, 10.474, 6.432], [9.833, 9.723, 6.18], [7.792, 6.409, 5.33], [1.427, 1.683, 13.142], [0.968, 3.218, 12.546], [3.943, 6.858, 6.54], [9.96, 0.79, 10.132], [7.516, 4.09, 8.953], [10.068, 9.806, 12.563], [2.828, 7.73, 5.727], [3.059, 2.506, 7.555], [2.815, 0.906, 7.785], [5.908, 0.62, 11.656], [0.673, 3.576, 16.846], [4.213, 2.764, 16.457], [9.22, 4.002, 15.005], [0.734, 9.047, 16.936], [0.573, 5.942, 21.98], [6.03, 7.653, 12.024], [9.437, 3.131, 13.339], [0.522, 7.418, 18.23], [2.324, 8.606, 20.875], [7.572, 5.943, 21.98], [5.989, 5.769, 14.628], [2.978, 9.9, 15.117], [7.573, 7.195, 20.396], [6.58, 7.974, 16.067], [9.322, 8.606, 20.878], [5.806, 2.754, 18.789], [7.57, 4.471, 20.592], [5.819, 3.355, 20.882], [0.571, 9.721, 20.592], [9.32, 4.795, 22.407], [7.573, 0.69, 21.986], [7.57, 1.944, 20.404], [0.223, 7.207, 13.682], [0.572, 0.689, 21.986], [5.826, 10.043, 22.407], [2.322, 4.792, 22.409], [0.591, 2.174, 18.257], [2.501, 3.266, 18.7], [7.575, 9.724, 20.588], [5.74, 8.228, 18.709], [4.094, 7.058, 18.252], [8.891, 9.376, 16.066], [5.817, 1.987, 22.358], [7.285, 3.081, 16.686], [2.32, 7.235, 22.347], [9.12, 4.412, 16.857], [5.822, 7.238, 22.35], [4.071, 5.942, 21.978], [5.616, 4.381, 16.185], [4.068, 4.469, 20.59], [9.32, 10.041, 22.41], [9.323, 1.985, 22.358], [4.136, 1.082, 15.152], [9.266, 8.53, 18.696], [7.448, 8.789, 17.657], [2.319, 1.982, 22.36], [9.397, 8.817, 14.15], [5.819, 4.797, 22.404], [4.03, 1.899, 18.321], [9.947, 6.121, 17.338], [3.704, 7.968, 16.5], [2.32, 3.352, 20.884], [0.572, 7.194, 20.394], [4.072, 7.195, 20.394], [2.324, 10.04, 22.405], [9.2, 4.966, 12.528], [9.324, 7.236, 22.352], [9.254, 3.251, 18.69], [9.695, 0.865, 17.687], [0.572, 1.942, 20.402], [2.162, 6.124, 17.91], [0.116, 1.561, 14.062], [9.32, 3.354, 20.883], [2.642, 9.659, 17.153], [4.069, 1.943, 20.402], [5.825, 8.606, 20.875], [7.368, 5.589, 16.634], [4.074, 0.69, 21.985], [4.076, 9.722, 20.591], [6.961, 10.633, 17.848], [7.627, 1.883, 18.233], [0.572, 4.469, 20.592], [1.645, 6.867, 13.311], [8.689, 7.264, 12.006], [2.484, 8.461, 18.796], [7.931, 1.958, 12.879], [9.379, 6.355, 13.287], [5.993, 6.427, 11.143], [9.917, 9.951, 17.03], [2.095, 0.845, 18.119], [5.065, 5.304, 11.745], [3.334, 8.386, 15.03], [4.15, 5.913, 13.58], [5.844, 0.919, 14.294], [8.859, 5.862, 11.235], [8.51, 6.85, 14.572], [2.538, 4.489, 16.884], [4.354, 0.322, 17.123], [3.704, 4.844, 15.193]]}, "run_times": ["melt and quench of 2 cells with the learned potential PET-MAD, 64 runs (161 atoms): 1,920 to 4,810 s each on 4 vCPUs (AMD EPYC, Intel Xeon).", "r²SCAN relaxation, 128 runs (161 atoms): 111 to 1,269 s each on 16 vCPUs (AMD EPYC, Intel Xeon).", "HSE06 single point, 4 runs (161 atoms): 605 to 812 s each on 16 vCPUs (AMD EPYC, Intel Xeon)."]}